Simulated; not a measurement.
{"material": "amorphous Ti₀.₉Ta₀.₁O₂.₀₅ on InAlAs₂", "family": "amorphous insulators on silicon, germanium and other cubic channels", "design": {"channel": "InAlAs2", "host": "Ti", "guest": "Ta", "share": 0.1, "nitrogen": 0}, "what": "one periodic stack of amorphous Ti₀.₉Ta₀.₁O₂.₀₅ and InAlAs₂(001), with two interfaces", "formula": "Al24In24Ta4Ti40As40O102", "method": "A stack is periodic, with two abrupt interfaces on InAlAs₂(001), and has no native oxide, interlayer, hydrogen or fixed charge. Both of the channel's faces end in Al and In. The insulator has just enough extra anions to take the electrons of the faces' cut bonds. The channel is an unstrained, ordered cell of eight atoms, and not a random alloy. The insulator was melted and quenched between the faces by the learned potential PET-MAD, with every mass set to 25 u, under restraints that keep the channel whole, its back bonds free of anions, the anions apart and the film unpolarised. Then r²SCAN relaxed it for up to about eight steps at one k-point, with the channel's inner planes held, and lined up the two sides by the potentials at their atoms. The insulator's edges are medians over 6 cells of the glass alone, which PET-MAD quenched and r²SCAN relaxed. They are from PBE0 with 1/ε∞ of exact exchange, in one snapshot of PET-MAD's zero-point and 300 K vibrations. The channel's edges are HSE06's at r²SCAN's lattice, with the valence edge raised as spin–orbit coupling raises r²SCAN's. The code is our DFT code, but for the channel's lattice and spin–orbit shift and the glass's ε∞, which are VASP's.", "check_against_measurements": {"summary": "This method failed its check, against internal photoemission from one group on 12 channels and photoemission from seven groups on silicon. Between channels, a change in the insulator's conduction edge over the channel's valence edge was 0.68 eV off (root mean square), where 0.5 was allowed and predicting no change gives 0.70. A change of insulator was 0.69 eV off for electrons, against 0.64, and 0.87 for holes, against 0.92. Without silica, both were about twice as far off as predicting no change. Against internal photoemission, the conduction edges of insulators other than silica lay 0.5 eV too low on silicon, on average, and 0.5 eV too high on germanium. Barriers for holes were 0.7 eV too high on average, and Al₂O₃'s and HfO₂'s on silicon 0.9 to 2.3 eV too high. Nine of the alloy channels weren't compared, SiGe among them. The channel's gap, which the barrier for electrons subtracts, is unchecked, as are the density, the permittivity and the bonds.", "properties": {}}, "caveats": ["The potential feels no long-range field, and it sets where the ions near the interface end up, and so the interface's dipole. Melting eight pairs again in r²SCAN moved their mean barriers by up to 0.7 eV, and the standard errors leave that out.", "A stack has a gap if r²SCAN gives it over 0.3 eV at its one k-point. The others are averaged in, and the mean is unsound if they are the majority.", "By our own rule, a cell is partly crystallised if its cations' strongest Bragg peak is over half a perfect crystal's. Glassy ones have 0.15 to 0.4 of it, and some lie between.", "The hybrid's gaps of these glasses can miss those of real films by about 2 eV either way. Silica's is 9.9 eV against a measured 8.9 (Afanas'ev and Stesmans, 2000)."], "this_stack": {"electron_barrier_ev": 0.665, "hole_barrier_ev": 2.627, "r2scan_gap_at_one_k_point_ev": 1.437}, "mean_of_all_stacks": {"electron_barrier_ev": 0.336, "hole_barrier_ev": 2.956, "percent_with_a_gap": 100.0}, "partly_crystallised": false, "strongest_bragg_peak_of_the_cations": 0.183, "mean_atom_of_the_channel_faces": {"bonds_to_insulator_anions": 2.188, "bonds_to_insulator_cations": 0.375, "bonds_along_the_face": 0.0, "share_with_under_four_bonds": 0.0}, "largest_force_left_ev_angstrom": 0.146, "quench_ps": 13.8, "structure_from_learned_potential": {"lattice_angstrom": [[11.771, 0.0, 0.0], [0.0, 11.771, 0.0], [0.0, 0.0, 31.324]], "sites_fractional": [["Al", 0.9949, 0.0041, 0.4856], ["In", 0.2029, 0.2323, 0.4759], ["Al", 0.991, 0.4845, 0.4669], ["In", 0.2481, 0.7665, 0.4594], ["Al", 0.461, 0.9885, 0.4745], ["In", 0.7705, 0.2602, 0.4614], ["Al", 0.5084, 0.5151, 0.4717], ["In", 0.7594, 0.7893, 0.4769], ["As", 0.1089, 0.3687, 0.4191], ["As", 0.3688, 0.1303, 0.4269], ["As", 0.0963, 0.8882, 0.4244], ["As", 0.3802, 0.6199, 0.4217], ["As", 0.6147, 0.3814, 0.4232], ["As", 0.8878, 0.1115, 0.4198], ["As", 0.6015, 0.8792, 0.427], ["As", 0.8772, 0.6344, 0.4282], ["Al", 0.9937, 0.242, 0.3746], ["In", 0.2463, 0.0006, 0.3767], ["Al", 0.995, 0.7502, 0.3777], ["In", 0.2459, 0.4948, 0.375], ["Al", 0.4948, 0.2482, 0.3782], ["In", 0.742, 0.9962, 0.3765], ["Al", 0.5003, 0.7489, 0.3769], ["In", 0.7531, 0.506, 0.3766], ["As", 0.1142, 0.125, 0.3288], ["As", 0.3858, 0.375, 0.3288], ["As", 0.1142, 0.625, 0.3288], ["As", 0.3858, 0.875, 0.3288], ["As", 0.6142, 0.125, 0.3288], ["As", 0.8858, 0.375, 0.3288], ["As", 0.6142, 0.625, 0.3288], ["As", 0.8858, 0.875, 0.3288], ["Al", 0.0, 0.0, 0.2818], ["In", 0.25, 0.25, 0.2818], ["Al", 0.0, 0.5, 0.2818], ["In", 0.25, 0.75, 0.2818], ["Al", 0.5, 0.0, 0.2818], ["In", 0.75, 0.25, 0.2818], ["Al", 0.5, 0.5, 0.2818], ["In", 0.75, 0.75, 0.2818], ["As", 0.1142, 0.375, 0.2349], ["As", 0.3858, 0.125, 0.2349], ["As", 0.1142, 0.875, 0.2349], ["As", 0.3858, 0.625, 0.2349], ["As", 0.6142, 0.375, 0.2349], ["As", 0.8858, 0.125, 0.2349], ["As", 0.6142, 0.875, 0.2349], ["As", 0.8858, 0.625, 0.2349], ["Al", 0.0, 0.25, 0.1879], ["In", 0.25, 0.0, 0.1879], ["Al", 0.0, 0.75, 0.1879], ["In", 0.25, 0.5, 0.1879], ["Al", 0.5, 0.25, 0.1879], ["In", 0.75, 0.0, 0.1879], ["Al", 0.5, 0.75, 0.1879], ["In", 0.75, 0.5, 0.1879], ["As", 0.1142, 0.125, 0.1409], ["As", 0.3858, 0.375, 0.1409], ["As", 0.1142, 0.625, 0.1409], ["As", 0.3858, 0.875, 0.1409], ["As", 0.6142, 0.125, 0.1409], ["As", 0.8858, 0.375, 0.1409], ["As", 0.6142, 0.625, 0.1409], ["As", 0.8858, 0.875, 0.1409], ["Al", 0.9944, 0.0049, 0.0947], ["In", 0.2456, 0.2546, 0.0938], ["Al", 0.0037, 0.4962, 0.0934], ["In", 0.251, 0.7472, 0.0933], ["Al", 0.5025, 0.9963, 0.0957], ["In", 0.7444, 0.2562, 0.0957], ["Al", 0.5041, 0.4999, 0.0924], ["In", 0.7492, 0.7481, 0.0906], ["As", 0.1176, 0.3765, 0.0441], ["As", 0.3824, 0.1186, 0.052], ["As", 0.1051, 0.8741, 0.0516], ["As", 0.3893, 0.6228, 0.0459], ["As", 0.6242, 0.3808, 0.0437], ["As", 0.8783, 0.1331, 0.0503], ["As", 0.6078, 0.8777, 0.0441], ["As", 0.8865, 0.6124, 0.0458], ["Al", 0.9953, 0.2485, 0.9998], ["In", 0.2545, 0.9823, 0.0077], ["Al", 0.0221, 0.7267, 0.0039], ["In", 0.2376, 0.5211, 0.997], ["Al", 0.5115, 0.2321, 0.0091], ["In", 0.7303, 0.0277, 0.0034], ["Al", 0.4677, 0.7713, 0.9981], ["In", 0.7979, 0.4628, 0.9926], ["O", 0.3148, 0.1581, 0.8094], ["O", 0.9961, 0.5221, 0.5774], ["O", 0.5594, 0.392, 0.6484], ["O", 0.6569, 0.4559, 0.826], ["O", 0.8211, 0.186, 0.5191], ["O", 0.0416, 0.1694, 0.7774], ["O", 0.0436, 0.7088, 0.7379], ["O", 0.8326, 0.3776, 0.8799], ["O", 0.1794, 0.254, 0.9364], ["O", 0.3875, 0.4159, 0.7252], ["O", 0.4687, 0.0183, 0.8244], ["Ti", 0.9442, 0.8863, 0.5582], ["Ti", 0.3162, 0.4577, 0.773], ["O", 0.4264, 0.4799, 0.8152], ["O", 0.7026, 0.7631, 0.5398], ["Ti", 0.2992, 0.7287, 0.8026], ["O", 0.2084, 0.3541, 0.7867], ["Ti", 0.1043, 0.1081, 0.9289], ["O", 0.3037, 0.9104, 0.8724], ["O", 0.6136, 0.5941, 0.677], ["O", 0.7991, 0.0545, 0.9451], ["O", 0.0369, 0.5018, 0.9], ["O", 0.2084, 0.7417, 0.5253], ["Ti", 0.9722, 0.3544, 0.8987], ["O", 0.6918, 0.8948, 0.8135], ["Ti", 0.3189, 0.2989, 0.9267], ["O", 0.2072, 0.9826, 0.9429], ["Ti", 0.3646, 0.5505, 0.5975], ["Ti", 0.8605, 0.0582, 0.652], ["O", 0.9659, 0.144, 0.6822], ["O", 0.1188, 0.7656, 0.9064], ["O", 0.5512, 0.6379, 0.498], ["Ti", 0.7238, 0.9348, 0.7493], ["Ti", 0.5253, 0.017, 0.5715], ["O", 0.1726, 0.9908, 0.7489], ["O", 0.2805, 0.6076, 0.7679], ["O", 0.3118, 0.4603, 0.9378], ["O", 0.217, 0.572, 0.5841], ["O", 0.5551, 0.7131, 0.9582], ["O", 0.7883, 0.2738, 0.7734], ["Ti", 0.5946, 0.9659, 0.8514], ["Ti", 0.9248, 0.6234, 0.6175], ["O", 0.9998, 0.9339, 0.6939], ["O", 0.0539, 0.3102, 0.85], ["O", 0.5463, 0.8659, 0.8901], ["O", 0.9257, 0.3502, 0.967], ["O", 0.0078, 0.5662, 0.814], ["O", 0.969, 0.1874, 0.9115], ["O", 0.3584, 0.7078, 0.9135], ["O", 0.9853, 0.7324, 0.5664], ["O", 0.0044, 0.723, 0.6498], ["Ti", 0.1476, 0.2332, 0.8155], ["O", 0.4419, 0.9376, 0.6799], ["Ti", 0.0732, 0.7951, 0.6918], ["Ti", 0.9385, 0.6426, 0.7701], ["O", 0.5922, 0.0144, 0.7432], ["O", 0.8452, 0.0243, 0.7628], ["O", 0.5677, 0.2259, 0.5766], ["Ti", 0.5482, 0.5827, 0.8205], ["O", 0.3951, 0.6885, 0.5675], ["O", 0.3556, 0.8923, 0.4942], ["Ta", 0.3061, 0.9361, 0.7188], ["O", 0.0081, 0.9811, 0.9063], ["Ti", 0.6551, 0.3523, 0.778], ["Ti", 0.4493, 0.3018, 0.5461], ["Ti", 0.6666, 0.5254, 0.6226], ["O", 0.392, 0.5538, 0.6529], ["O", 0.0605, 0.9513, 0.535], ["O", 0.7723, 0.1711, 0.6324], ["Ti", 0.2571, 0.0402, 0.615], ["Ti", 0.0791, 0.0598, 0.709], ["O", 0.561, 0.5702, 0.5843], ["O", 0.1443, 0.3649, 0.6224], ["O", 0.3251, 0.2277, 0.5293], ["O", 0.5979, 0.1388, 0.9783], ["O", 0.1351, 0.653, 0.9855], ["Ti", 0.3281, 0.8247, 0.5503], ["Ti", 0.5654, 0.7055, 0.5488], ["Ti", 0.2133, 0.2988, 0.5756], ["Ti", 0.9973, 0.3975, 0.6139], ["O", 0.7353, 0.3934, 0.6073], ["O", 0.2503, 0.899, 0.5909], ["Ta", 0.515, 0.7089, 0.9009], ["O", 0.6608, 0.683, 0.8598], ["O", 0.4365, 0.6979, 0.8359], ["Ti", 0.3562, 0.4955, 0.88], ["Ti", 0.5527, 0.177, 0.9217], ["O", 0.7728, 0.6373, 0.6158], ["Ti", 0.6513, 0.2653, 0.6233], ["O", 0.7166, 0.7894, 0.7264], ["O", 0.3624, 0.3856, 0.5845], ["O", 0.3771, 0.0884, 0.7319], ["O", 0.9461, 0.2759, 0.5846], ["Ti", 0.1056, 0.6303, 0.5476], ["O", 0.9386, 0.7977, 0.9659], ["Ti", 0.9518, 0.2541, 0.527], ["Ti", 0.8703, 0.0618, 0.8967], ["O", 0.9318, 0.4957, 0.652], ["Ti", 0.9656, 0.8282, 0.9121], ["O", 0.8234, 0.5744, 0.7408], ["O", 0.437, 0.2755, 0.9644], ["O", 0.1612, 0.7424, 0.8249], ["O", 0.8742, 0.914, 0.5029], ["Ti", 0.4496, 0.1244, 0.7785], ["O", 0.6161, 0.4413, 0.7345], ["O", 0.207, 0.048, 0.6722], ["O", 0.5173, 0.5415, 0.8882], ["O", 0.5846, 0.643, 0.7707], ["O", 0.6186, 0.9937, 0.6177], ["O", 0.4015, 0.1424, 0.9018], ["O", 0.0698, 0.1247, 0.9852], ["O", 0.3407, 0.3462, 0.8719], ["O", 0.9081, 0.3782, 0.4908], ["Ti", 0.4968, 0.4743, 0.6894], ["Ta", 0.5788, 0.0252, 0.6758], ["Ti", 0.2606, 0.8383, 0.9199], ["O", 0.5669, 0.1781, 0.6696], ["O", 0.8597, 0.7526, 0.7974], ["O", 0.3451, 0.8446, 0.7657], ["O", 0.4019, 0.072, 0.6001], ["O", 0.823, 0.8918, 0.8845], ["O", 0.7218, 0.5096, 0.9362], ["O", 0.0819, 0.5677, 0.4973], ["O", 0.4927, 0.8663, 0.56], ["O", 0.8455, 0.1218, 0.8422], ["Ti", 0.8825, 0.1564, 0.7887], ["O", 0.2306, 0.5597, 0.8593], ["Ti", 0.6885, 0.4357, 0.8894], ["O", 0.9033, 0.9688, 0.6064], ["O", 0.1772, 0.1205, 0.8669], ["Ti", 0.7851, 0.7769, 0.8464], ["O", 0.1802, 0.1505, 0.5904], ["O", 0.0472, 0.1463, 0.4953], ["Ti", 0.32, 0.0665, 0.8593], ["O", 0.225, 0.8213, 0.6872], ["O", 0.7434, 0.9902, 0.6876], ["O", 0.1253, 0.3324, 0.5318], ["O", 0.5328, 0.0592, 0.5153], ["Ta", 0.0788, 0.6249, 0.8631], ["O", 0.5431, 0.2464, 0.7828], ["O", 0.6106, 0.3099, 0.9058], ["O", 0.3545, 0.851, 0.977], ["O", 0.4769, 0.4086, 0.508], ["O", 0.9246, 0.7065, 0.8753], ["Ti", 0.6875, 0.6386, 0.727], ["O", 0.6321, 0.0846, 0.8856]]}, "structure_after_r2scan": {"lattice_angstrom": [[11.771, 0.0, 0.0], [0.0, 11.771, 0.0], [0.0, 0.0, 31.324]], "sites_fractional": [["Al", 0.9986, 0.9909, 0.4843], ["In", 0.2106, 0.2199, 0.4724], ["Al", 0.9939, 0.4752, 0.4662], ["In", 0.2535, 0.7607, 0.4571], ["Al", 0.4778, 0.9746, 0.4729], ["In", 0.7761, 0.2547, 0.4607], ["Al", 0.5283, 0.5243, 0.4696], ["In", 0.7637, 0.7742, 0.4702], ["As", 0.1165, 0.3648, 0.4189], ["As", 0.3782, 0.1209, 0.4276], ["As", 0.1015, 0.8826, 0.4237], ["As", 0.3895, 0.6192, 0.4215], ["As", 0.6185, 0.3754, 0.4236], ["As", 0.8933, 0.1105, 0.4181], ["As", 0.6094, 0.8736, 0.4235], ["As", 0.8838, 0.6251, 0.4257], ["Al", 0.9962, 0.2443, 0.3739], ["In", 0.2481, 0.0, 0.3763], ["Al", 0.9969, 0.7481, 0.3765], ["In", 0.2491, 0.4965, 0.3752], ["Al", 0.4962, 0.2469, 0.3778], ["In", 0.7454, 0.9984, 0.3755], ["Al", 0.5011, 0.7488, 0.3753], ["In", 0.7521, 0.5026, 0.3757], ["As", 0.1142, 0.125, 0.3288], ["As", 0.3858, 0.375, 0.3288], ["As", 0.1142, 0.625, 0.3288], ["As", 0.3858, 0.875, 0.3288], ["As", 0.6142, 0.125, 0.3288], ["As", 0.8858, 0.375, 0.3288], ["As", 0.6142, 0.625, 0.3288], ["As", 0.8858, 0.875, 0.3288], ["Al", 0.0, 0.0, 0.2818], ["In", 0.25, 0.25, 0.2818], ["Al", 0.0, 0.5, 0.2818], ["In", 0.25, 0.75, 0.2818], ["Al", 0.5, 0.0, 0.2818], ["In", 0.75, 0.25, 0.2818], ["Al", 0.5, 0.5, 0.2818], ["In", 0.75, 0.75, 0.2818], ["As", 0.1142, 0.375, 0.2349], ["As", 0.3858, 0.125, 0.2349], ["As", 0.1142, 0.875, 0.2349], ["As", 0.3858, 0.625, 0.2349], ["As", 0.6142, 0.375, 0.2349], ["As", 0.8858, 0.125, 0.2349], ["As", 0.6142, 0.875, 0.2349], ["As", 0.8858, 0.625, 0.2349], ["Al", 0.0, 0.25, 0.1879], ["In", 0.25, 0.0, 0.1879], ["Al", 0.0, 0.75, 0.1879], ["In", 0.25, 0.5, 0.1879], ["Al", 0.5, 0.25, 0.1879], ["In", 0.75, 0.0, 0.1879], ["Al", 0.5, 0.75, 0.1879], ["In", 0.75, 0.5, 0.1879], ["As", 0.1142, 0.125, 0.1409], ["As", 0.3858, 0.375, 0.1409], ["As", 0.1142, 0.625, 0.1409], ["As", 0.3858, 0.875, 0.1409], ["As", 0.6142, 0.125, 0.1409], ["As", 0.8858, 0.375, 0.1409], ["As", 0.6142, 0.625, 0.1409], ["As", 0.8858, 0.875, 0.1409], ["Al", 0.9946, 0.0058, 0.095], ["In", 0.2452, 0.2556, 0.0944], ["Al", 0.0022, 0.4984, 0.0935], ["In", 0.2507, 0.7484, 0.0938], ["Al", 0.5014, 0.9986, 0.0954], ["In", 0.7439, 0.2573, 0.0962], ["Al", 0.503, 0.5021, 0.0925], ["In", 0.7481, 0.7497, 0.0913], ["As", 0.119, 0.3807, 0.0445], ["As", 0.3834, 0.1237, 0.0513], ["As", 0.1067, 0.8765, 0.0514], ["As", 0.3904, 0.6276, 0.0453], ["As", 0.6273, 0.3865, 0.0442], ["As", 0.8804, 0.1366, 0.0507], ["As", 0.6093, 0.8807, 0.0439], ["As", 0.8885, 0.6195, 0.0456], ["Al", 0.9959, 0.2547, 0.0009], ["In", 0.2533, 0.9889, 0.0081], ["Al", 0.0235, 0.7335, 0.0028], ["In", 0.2359, 0.5289, 0.9979], ["Al", 0.5157, 0.2382, 0.0104], ["In", 0.7338, 0.0307, 0.0038], ["Al", 0.4683, 0.7776, 0.9981], ["In", 0.7974, 0.4717, 0.993], ["O", 0.3188, 0.1712, 0.811], ["O", 0.0098, 0.5024, 0.5798], ["O", 0.573, 0.403, 0.6475], ["O", 0.6628, 0.4671, 0.826], ["O", 0.8297, 0.1724, 0.5173], ["O", 0.0417, 0.1983, 0.7939], ["O", 0.0521, 0.7259, 0.7389], ["O", 0.8435, 0.388, 0.8779], ["O", 0.1924, 0.2591, 0.9418], ["O", 0.3951, 0.4324, 0.7253], ["O", 0.4781, 0.0343, 0.825], ["Ti", 0.9247, 0.8618, 0.5526], ["Ti", 0.3227, 0.4764, 0.7728], ["O", 0.4318, 0.4939, 0.815], ["O", 0.744, 0.7646, 0.5396], ["Ti", 0.3088, 0.7472, 0.803], ["O", 0.2174, 0.3739, 0.7885], ["Ti", 0.1084, 0.12, 0.9295], ["O", 0.3113, 0.9236, 0.8729], ["O", 0.6173, 0.6056, 0.6787], ["O", 0.8077, 0.066, 0.9466], ["O", 0.0333, 0.5261, 0.9042], ["O", 0.2214, 0.7237, 0.5224], ["Ti", 0.9785, 0.3743, 0.9033], ["O", 0.6995, 0.9102, 0.8128], ["Ti", 0.3276, 0.3089, 0.9284], ["O", 0.2094, 0.9916, 0.9429], ["Ti", 0.3616, 0.5415, 0.5959], ["Ti", 0.8546, 0.05, 0.6419], ["O", 0.9763, 0.1228, 0.6687], ["O", 0.1209, 0.7792, 0.9065], ["O", 0.5996, 0.6397, 0.4925], ["Ti", 0.7373, 0.9476, 0.7509], ["Ti", 0.5491, 0.9887, 0.5691], ["O", 0.1688, 0.0059, 0.735], ["O", 0.2905, 0.6283, 0.7672], ["O", 0.3169, 0.4696, 0.9382], ["O", 0.2188, 0.5741, 0.586], ["O", 0.5564, 0.7232, 0.9577], ["O", 0.7956, 0.2844, 0.7735], ["Ti", 0.6041, 0.98, 0.8521], ["Ti", 0.9592, 0.5919, 0.6267], ["O", 0.0318, 0.9021, 0.6714], ["O", 0.0841, 0.3418, 0.8613], ["O", 0.5526, 0.8769, 0.8888], ["O", 0.9302, 0.3585, 0.967], ["O", 0.0138, 0.5834, 0.8151], ["O", 0.9762, 0.2003, 0.9099], ["O", 0.3614, 0.7191, 0.9111], ["O", 0.9892, 0.7179, 0.5683], ["O", 0.0749, 0.6716, 0.6502], ["Ti", 0.1596, 0.2587, 0.8229], ["O", 0.458, 0.944, 0.6808], ["Ti", 0.1101, 0.7746, 0.6888], ["Ti", 0.9459, 0.6584, 0.7707], ["O", 0.6083, 0.0277, 0.7417], ["O", 0.8602, 0.0372, 0.762], ["O", 0.5861, 0.2511, 0.5724], ["Ti", 0.5556, 0.5949, 0.8204], ["O", 0.4215, 0.651, 0.5584], ["O", 0.3762, 0.8737, 0.4932], ["Ta", 0.3201, 0.9486, 0.7172], ["O", 0.0119, 0.994, 0.9047], ["Ti", 0.6626, 0.3619, 0.7784], ["Ti", 0.4644, 0.3144, 0.5433], ["Ti", 0.694, 0.5282, 0.6292], ["O", 0.4035, 0.5577, 0.6503], ["O", 0.0479, 0.9302, 0.5345], ["O", 0.7749, 0.1689, 0.6245], ["Ti", 0.2814, 0.0172, 0.6031], ["Ti", 0.0949, 0.0351, 0.6856], ["O", 0.6239, 0.5802, 0.5829], ["O", 0.1675, 0.3332, 0.6191], ["O", 0.3482, 0.2299, 0.5242], ["O", 0.6035, 0.146, 0.9794], ["O", 0.1365, 0.6612, 0.9832], ["Ti", 0.3525, 0.7913, 0.5455], ["Ti", 0.6076, 0.6991, 0.5464], ["Ti", 0.231, 0.2761, 0.5695], ["Ti", 0.0213, 0.3699, 0.6124], ["O", 0.7608, 0.3958, 0.6136], ["O", 0.2799, 0.8689, 0.5863], ["Ta", 0.5193, 0.7204, 0.9005], ["O", 0.6667, 0.6951, 0.8589], ["O", 0.445, 0.7123, 0.8347], ["Ti", 0.3601, 0.5045, 0.8809], ["Ti", 0.5609, 0.1886, 0.9237], ["O", 0.8122, 0.6287, 0.636], ["Ti", 0.6611, 0.2745, 0.6219], ["O", 0.7248, 0.8047, 0.7255], ["O", 0.3682, 0.3821, 0.5825], ["O", 0.3848, 0.0994, 0.7322], ["O", 0.9605, 0.2539, 0.5825], ["Ti", 0.106, 0.6265, 0.5478], ["O", 0.939, 0.8087, 0.9659], ["Ti", 0.961, 0.2383, 0.5246], ["Ti", 0.8744, 0.0767, 0.8975], ["O", 0.9683, 0.4591, 0.656], ["Ti", 0.9669, 0.8427, 0.9125], ["O", 0.8348, 0.5888, 0.7397], ["O", 0.4488, 0.2883, 0.9648], ["O", 0.1734, 0.754, 0.8272], ["O", 0.8753, 0.9022, 0.4943], ["Ti", 0.4504, 0.1403, 0.7804], ["O", 0.6259, 0.4428, 0.7334], ["O", 0.2391, 0.0347, 0.6595], ["O", 0.5212, 0.5542, 0.8876], ["O", 0.5957, 0.6505, 0.7701], ["O", 0.6341, 0.9858, 0.6181], ["O", 0.4106, 0.1534, 0.9034], ["O", 0.0689, 0.131, 0.9851], ["O", 0.3482, 0.3549, 0.8726], ["O", 0.9139, 0.3656, 0.4892], ["Ti", 0.5051, 0.485, 0.6884], ["Ta", 0.5938, 0.0315, 0.6756], ["Ti", 0.265, 0.849, 0.9205], ["O", 0.575, 0.1823, 0.6655], ["O", 0.8638, 0.7686, 0.7963], ["O", 0.3478, 0.8716, 0.7683], ["O", 0.4246, 0.058, 0.5913], ["O", 0.8241, 0.9054, 0.8847], ["O", 0.7312, 0.5209, 0.9348], ["O", 0.0752, 0.5626, 0.4983], ["O", 0.5182, 0.8373, 0.5594], ["O", 0.8352, 0.1296, 0.843], ["Ti", 0.8876, 0.1679, 0.7918], ["O", 0.2305, 0.5636, 0.8608], ["Ti", 0.7001, 0.4438, 0.8884], ["O", 0.881, 0.9516, 0.5977], ["O", 0.1885, 0.1368, 0.8702], ["Ti", 0.7919, 0.7893, 0.8468], ["O", 0.2, 0.1228, 0.5769], ["O", 0.0565, 0.1312, 0.493], ["Ti", 0.3285, 0.0779, 0.8614], ["O", 0.2579, 0.8143, 0.69], ["O", 0.7582, 0.9969, 0.6862], ["O", 0.1367, 0.318, 0.529], ["O", 0.5585, 0.0345, 0.5141], ["Ta", 0.0854, 0.6393, 0.865], ["O", 0.5483, 0.2575, 0.784], ["O", 0.622, 0.3195, 0.9057], ["O", 0.3557, 0.8579, 0.9762], ["O", 0.4885, 0.4292, 0.5086], ["O", 0.9284, 0.7236, 0.8742], ["Ti", 0.6988, 0.6553, 0.7265], ["O", 0.6392, 0.0939, 0.8884]]}, "definitions": "The barrier for holes is the channel's valence edge less the insulator's, and that for electrons is the insulator's conduction edge less the channel's. By our own rule, the glass's valence edge passes over one filled level for every 20 anions, which in oxides usually puts it 0.2 to 0.7 eV under the highest, and with nitrogen can put it further. Its conduction edge passes over up to as many empty levels that are spread over fewer than ten atoms.", "run_times": ["r²SCAN and HSE06 on the channel's crystal in our DFT code (8 atoms): 322 s on 16 vCPUs (Intel Xeon).", "melt, quench and vibrations of the glass with PET-MAD, 6 runs (107 atoms): 2,342 to 2,543 s each on 4 vCPUs (AMD EPYC).", "r²SCAN relaxation of the glass in our DFT code, 6 runs (107 atoms): 296 to 766 s each on 16 vCPUs (AMD EPYC).", "levels of the glass in our DFT code, once with HSE06 and twice with dielectric-dependent PBE0, 6 runs (107 atoms): 340 to 568 s each on 16 vCPUs (AMD EPYC, Intel Xeon).", "melt and quench of the insulator on the channel with PET-MAD, 10 runs (234 atoms): 878 to 1,435 s each on 16 vCPUs (AMD EPYC, Intel Xeon).", "r²SCAN relaxation of the stack in our DFT code, 10 runs (234 atoms): 280 to 949 s each on 16 vCPUs (Intel Xeon)."]}